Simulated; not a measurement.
{"material": "amorphous Ta₂₇Te₇₃ oxide", "nominal_atomic_percent": {"O": 68.1, "Ta": 8.61, "Te": 23.29}, "how_its_cells_were_made": "The learned potential PET-MAD-S 1.6 cooled 6 melts of about 98 atoms (starting temperature 3600 to 4200 K) at 79 to 91 K/ps, with its pressure corrected to DFT's, to 45% of their starting temperature, and then to 300 K in a few ps. VASP, in r²SCAN+rVV10 without spin, then relaxed each glass's atoms and volume at 0 K. Springs kept the hot anions from pairing. So fast a quench leaves more disorder than a real glass has, and the composition may really crystallise or unmix.", "cell": "Number 3 of 6. One cell's values scatter about the glass's.", "atoms_in_the_cell": {"O": 71, "Ta": 10, "Te": 23}, "structure": {"method": "A learned potential's quench, last relaxed in r²SCAN+rVV10 by our DFT code.", "cubic_cell_side_angstrom": 11.526, "positions_angstrom": {"O": [[8.44, 1.93, 7.26], [4.41, 4.15, 4.81], [4.48, 10.4, 2.13], [4.82, 6.12, 11.11], [8.27, 11.26, 0.94], [3.86, 1.47, 4.48], [11.26, 10.56, 6.73], [6.71, 6.14, 1.25], [4.94, 9.83, 8.18], [8.93, 1.92, 2.81], [8.08, 10.45, 9.89], [8.09, 3.97, 8.65], [7.25, 7.79, 3.19], [5.01, 7.22, 8.68], [0.15, 3.95, 2.34], [2.89, 7.62, 4.24], [4.75, 6.39, 3.43], [3.27, 5.83, 6.22], [7.12, 5.49, 10.38], [2.87, 9.41, 9.4], [0.9, 5.61, 10.36], [5.93, 5.4, 6.8], [1.25, 6.1, 3.42], [4.94, 9.03, 11.01], [3.94, 3.71, 11.53], [7.61, 6.8, 5.5], [2.89, 4.01, 2.92], [4.26, 1.62, 1.91], [0.33, 8.64, 4.69], [5.82, 3.19, 10.05], [3.72, 4.41, 8.74], [11.45, 7.53, 0.39], [10.74, 9.47, 2.31], [9.13, 10.98, 3.85], [2.13, 0.27, 6.31], [1.66, 1.92, 1.41], [4.59, 8.33, 6.19], [9.75, 8.15, 6.8], [1.72, 3.02, 10.06], [6.4, 0.45, 7.98], [7.48, 3.52, 0.79], [9.42, 5.21, 0.1], [9.26, 4.73, 2.86], [5.6, 2.89, 7.38], [0.37, 11.38, 4.09], [10.67, 3.34, 4.77], [5.35, 4.17, 2.02], [10.56, 6.93, 2.95], [8.6, 10.73, 7.1], [2.97, 2.87, 6.62], [7.92, 1.51, 10.11], [9.2, 7.35, 10.16], [10.45, 5.99, 5.47], [2.87, 11.17, 0.07], [2.39, 6.96, 8.57], [8.08, 6.41, 8.18], [7.11, 9.49, 5.34], [7.31, 8.86, 8.08], [6.53, 0.19, 2.91], [5.09, 10.92, 5.7], [0.04, 8.04, 8.94], [10.53, 3.82, 9.77], [6.46, 2.62, 3.91], [5.7, 0.03, 0.01], [10.29, 9.8, 11.06], [1.29, 4.55, 5.11], [2.81, 10.14, 4.36], [10.27, 0.39, 8.84], [10.5, 5.7, 8.19], [2.11, 9.01, 6.78], [0.14, 2.62, 7.23]], "Ta": [[7.12, 2.25, 8.59], [11.01, 5.09, 3.87], [3.04, 5.69, 4.35], [1.16, 10.19, 5.62], [9.05, 5.35, 9.71], [5.89, 4.51, 0.13], [6.41, 10.34, 7.08], [4.7, 2.88, 3.31], [4.34, 4.28, 6.89], [3.55, 8.35, 7.89]], "Te": [[8.41, 8.32, 4.69], [9.98, 0.69, 7.04], [10.6, 11.33, 2.73], [4.24, 10.63, 10.24], [7.81, 5.3, 6.73], [9.71, 8.19, 0.32], [11.25, 7.03, 7.02], [0.65, 4.23, 8.97], [5.99, 7.35, 10.25], [7.78, 1.12, 4.01], [9.21, 0.16, 10.8], [0.59, 8.01, 2.9], [6.43, 10.51, 1.38], [1.36, 7.47, 10.16], [9.1, 9.36, 8.51], [3.75, 2.86, 9.86], [4.29, 8.98, 4.42], [1.76, 3.76, 1.34], [9.29, 3.66, 1.28], [3.05, 0.14, 1.92], [6.57, 5.92, 3.09], [0.84, 2.72, 5.49], [3.88, 0.98, 6.31]]}}, "density": {"method": "The volume that VASP's r²SCAN+rVV10 gave after the learned potential's quench.", "known_error": "It was 4% from the measured density (root mean square) in 45 oxide glasses and dense films.", "g_per_cm3": 6.38}, "thermal_conductivity": {"method": "Calculated by the harmonic theory of Allen and Feldman, in r²SCAN+rVV10 without spin, by our plane-wave PAW DFT code. That relaxed the cell's atoms again at its volume, to 0.003 eV/Å, and found its force constants by perturbation theory, at 500 eV and Γ. They were interpolated to 4×4×4 wavevectors, with the long-ranged forces of the Born charges. A mode's diffusivity sums its couplings to the others by the heat flux, and we gave that sum's delta function a Gaussian's standard deviation of 0.97 meV, which is four spacings of the lower half of the modes. The modes have Bose–Einstein statistics, and the structure is frozen at every temperature. Anharmonicity, the long free paths of sound waves, any electrons' heat and a film's interfaces are left out.", "known_error": "It usually reads low, and it failed its check on films. For about 55 bulk oxide glasses at room temperature, it gave a median 0.8 of the measured value, and 0.65 to 1.1 for eight in ten. About a quarter of those were measured as diffusivities, which we multiplied by our own heat capacities. For 19 oxide and nitride films the median was 0.8 too, but that range was 0.5 to 1.6, and it predicted the changes between one laboratory's films no better than assuming none. In–Zn and In–Ga–Zn oxides read 0.45 to 0.75, and no oxide of Hf or Zr could be checked. Other temperatures are nearly unchecked, and the cold values can be much lower still, as Si₃N₄'s was at 100 K.", "at_300_k_w_per_m_k": 0.612, "along_x_y_and_z_at_300_k_w_per_m_k": [0.608, 0.641, 0.588], "by_temperature_w_per_m_k": {"100 K": 0.319, "150 K": 0.431, "200 K": 0.512, "250 K": 0.57, "300 K": 0.612, "400 K": 0.666, "500 K": 0.696, "600 K": 0.715}}, "dielectric_response": {"method": "Perturbation theory in r²SCAN+rVV10 by our DFT code, on a shifted 2×2×2 mesh, with the ions' part from the harmonic modes at Γ. One soft mode can dominate that part in a cell.", "known_error": "These weren't themselves checked against measurements. In 356 oxide cells both constants were a median 2% above those of a method in VASP, whose static constant erred by about 25% against measured oxides. That one was 1.6 to 1.8 times too high for five of nine films with much La or Zr, and only 0.4 to 0.6 of the four highest measured constants, those of Nb₂O₅, SrTa₂O₆, LaLuO₃ and a bismuth borate.", "electronic_dielectric_constant": 4.73, "static_dielectric_constant": 27.2, "mean_born_charges_e": {"O": -2.4, "Ta": 6.76, "Te": 4.47}}, "run_times": ["r²SCAN+rVV10 relaxation, perturbation theory with a field and Allen–Feldman sums in our DFT code (104 atoms): 751 s on 16 vCPUs (AMD EPYC)."]}